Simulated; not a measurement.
{"formula": "Ca3Ir2Zn3", "space_group": "Cmcm", "property": "orbital make-up of the electronic states", "method": {"name": "r²SCAN, with Löwdin's projections of the states", "program": "our DFT code", "known_error": "In our tests on 61 crystals, our DFT code and VASP agreed within 0.05 eV on a centre and 1 point on a share nine times in ten, but another choice of orbitals often changes a share by 10 to 60% of itself, and typically moves a centre by 0.1 eV, or by 0.3 for an early metal's d and 0.7 for a metal's p."}, "notes": ["Our DFT code projects the states on free atoms' orbitals, made orthogonal by Löwdin's method, and our own script averages over energy, so counts and shares are approximate.", "A shell's centre is the mean energy of the middle 80% of its filled states, over all its element's atoms, and its marks are the means around their 10% and 90% points. Its count includes its share of the bonds, so a formally empty shell has one too.", "In our tests against measurement (in arXiv:1505.05245 and arXiv:2007.11150), r²SCAN put the d states of Zn and Cd 1.6 to 3.2 eV too high.", "Energies are from the Fermi level, and states are counted down to −12 eV, or −17 for Zn 3d. A shell may have gaps between its marks, so its centre is a mean and needn't be a level. Weight in a distant band can pull a mark far out, and the centre too.", "Densities of states are of both spins, and are converged to about 5%, except beside narrow peaks and in dips. Those at the Fermi level are averaged over about 0.1 eV, so beside a steep edge they take in its tail.", "The empty d shell of Ca is projected on for the shares, and not for the counts.", "The d shell of Ca is wide enough to take in part of the neighbours' states, so its weight at the Fermi level can be too high.", "These states are calculated without spin–orbit coupling, which would split Ir 5d."], "caution": "Some of these results are doubtful; see the notes after them.", "structure": {"cell": {"a": 4.295, "b": 10.319, "c": 15.362}, "sites": [["Ca", "4c", 0, 0.1341, 0.25], ["Ca", "8f", 0, 0.4261, 0.1039], ["Ir", "8f", 0, 0.2805, 0.6072], ["Zn", "4c", 0, 0.8268, 0.25], ["Zn", "8f", 0, 0.1495, 0.0367]], "relaxed_in": "r²SCAN", "starting_structure": "a calculated one from the Open Quantum Materials Database"}, "values": {"filled_shells": {"Ir 5d": {"electrons_per_atom": 8.8, "centre_eV": -2.08, "lower_mark_eV": -3.7, "upper_mark_eV": -1.1}, "Zn 3d": {"electrons_per_atom": 10.0, "centre_eV": -7.21, "lower_mark_eV": -7.4, "upper_mark_eV": -7.0}}, "states_at_the_fermi_level_per_eV_per_atom": 0.34, "mean_states_per_eV_per_atom_in_ranges_from_the_fermi_level": {"−1.5 to 0 eV": 0.6, "−0.3 to 0 eV": 0.32, "0 to 0.3 eV": 0.38, "0 to 1.5 eV": 0.53}, "shares_at_the_fermi_level_percent": {"Ca 3d": 29, "Ir 5d": 24, "Zn 3d": 1, "the rest": 46}, "states_at_the_fermi_level_per_eV_per_atom_of_its_element": {"Ca 3d": 0.27, "Ir 5d": 0.33, "Zn 3d": 0.008}}, "ground_state": {"method": "r²SCAN", "program": "our DFT code", "energy_above_hull_meV_per_atom": 48, "magnetic_order": "none"}, "notes_on_the_results": {"notes": ["Within 1.5 eV of the Fermi level the density of states, per eV and atom and averaged over about 0.1 eV, is highest (1.30) at −1.45 eV. It stays above half of that from −2.93 to −1.12 eV, which reaches beyond those 1.5 eV. Within 1.5 eV of the Fermi level it is lowest (0.29) at −0.30 eV.", "The rest of the states lies in shells that aren't named, such as most elements' outer s, or in no orbital, as between the atoms. At the Fermi level it is so large that the named shells are a poor description. Most metals' empty p shells aren't projected on, so their neighbours' counts and shares take in part of that weight."]}, "run_times": {"this_property": ["Our DFT code, r²SCAN single point with density of states, 2 runs (16 atoms, 243 k-points, 1,445-point k-mesh for the density of states): 64 to 95 s each on 16 vCPUs (Intel Xeon).", "Of these, the runs added for the analysis of the shells (methods run: r²SCAN) used 25 vCPU-minutes.", "Of these, the runs added for the analysis of the Fermi level (methods run: r²SCAN) used 17 vCPU-minutes.", "A calculation may also rest on runs that weren't added for it."]}}